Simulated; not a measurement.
{"series": "Reduction of M(IV) with 2 × chloride, at a net charge of −1, to M(II), with a proton for each electron", "what_changes": "the element M", "about": "These values are gathered from the members' own records, and the series may have further members that aren't given here. A pair of members is compared in the methods that have both. The methods disagree on it if two put it in opposite orders, each by more than any stated margin, and it's otherwise too close to tell if one is within that margin. Signs are counted likewise. A percentage is null where the mean size is within the margin. Agreement between methods doesn't show that they're right.", "quantities": [{"quantity": "standard potential against the hydrogen electrode, in V, with no outer waters", "methods_and_checks": ["Single points in def2-TZVPD and SMD water, with any CCSD(T) in a local approximation (DLPNO) and near its basis limit, on B3LYP-D4's structures and vibrations of the lowest forms that a learned potential proposed, at 25 °C. Each species' form was chosen by ωB97M-V, allowing for outer waters, and so needn't be its lowest without them, or in another method. Against 76 potentials that were measured, or follow from measured constants, ωB97M-V's values with no outer waters were 0.47 V off on average (83% of their mean size), with a mean error of +0.43. The other methods' average misses were: PBE0-D3(BJ) 0.36, r²SCAN-D4 0.27, LC-ωPBE-D3(BJ) 0.44, CCSD(T) 0.29 (on 12). Between like-charged cases that differ only in the ion or the ligand, the 104 changes were off by 29% of their measured mean size, and 99% of the 83 of 0.2 V or more had the right sign. Within one oxidation state, the 46 changes were off by 18% of their measured mean size, and 100% of the 35 of 0.2 V or more had the right sign. The check of ωB97M-V, whose marks were 0.3 V, 50% and 85%, was missed."], "members": [{"member": "Ge", "note": "[GeCl₂(OH)₃]⁻ + 2 H⁺ + 2 e⁻ ⇌ [GeCl₂(OH)]⁻ + 2 H₂O.", "ωB97M-V": -0.02, "PBE0-D3(BJ)": 0.0, "r²SCAN-D4": -0.13, "LC-ωPBE-D3(BJ)": -0.13, "CCSD(T)": 0.05}, {"member": "Sn", "note": "[SnCl₂(OH)₃(H₂O)]⁻ + 2 H⁺ + 2 e⁻ ⇌ [SnCl₂(OH)]⁻ + 3 H₂O.", "ωB97M-V": 0.39, "PBE0-D3(BJ)": 0.47, "r²SCAN-D4": 0.29, "LC-ωPBE-D3(BJ)": 0.31, "CCSD(T)": 0.37}, {"member": "Pt", "note": "[PtCl₂(OH)₃(H₂O)]⁻ + 2 H⁺ + 2 e⁻ ⇌ [PtCl₂(OH)(H₂O)]⁻ + 2 H₂O.", "ωB97M-V": 1.18, "PBE0-D3(BJ)": 1.13, "r²SCAN-D4": 0.86, "LC-ωPBE-D3(BJ)": 1.17, "CCSD(T)": 1.15}], "agreement": {"margin": 0.05, "all methods": {"on_each_member's_sign": {"agree": 2, "disagree": 0, "too_close_to_tell": 1}, "on_each_pair's_order": {"agree": 3, "disagree": 0}}, "PBE0-D3(BJ) against ωB97M-V": {"on_each_member's_sign": {"agree": 2, "disagree": 0, "too_close_to_tell": 1}, "on_each_pair's_order": {"agree": 3, "disagree": 0}, "mean_difference": 0.0167, "mean_absolute_difference_as_percent_of_the_mean_size": 9.4, "mean_absolute_difference_in_changes_between_members_as_percent_of_their_mean_size": 10.8}, "r²SCAN-D4 against ωB97M-V": {"on_each_member's_sign": {"agree": 2, "disagree": 0, "too_close_to_tell": 1}, "on_each_pair's_order": {"agree": 3, "disagree": 0}, "mean_difference": -0.177, "mean_absolute_difference_as_percent_of_the_mean_size": 33.3, "mean_absolute_difference_in_changes_between_members_as_percent_of_their_mean_size": 18.3}, "LC-ωPBE-D3(BJ) against ωB97M-V": {"on_each_member's_sign": {"agree": 2, "disagree": 0, "too_close_to_tell": 1}, "on_each_pair's_order": {"agree": 3, "disagree": 0}, "mean_difference": -0.0667, "mean_absolute_difference_as_percent_of_the_mean_size": 12.6, "mean_absolute_difference_in_changes_between_members_as_percent_of_their_mean_size": 8.3}, "CCSD(T) against ωB97M-V": {"on_each_member's_sign": {"agree": 2, "disagree": 0, "too_close_to_tell": 1}, "on_each_pair's_order": {"agree": 3, "disagree": 0}, "mean_difference": 0.00667, "mean_absolute_difference_as_percent_of_the_mean_size": 7.5, "mean_absolute_difference_in_changes_between_members_as_percent_of_their_mean_size": 8.3}}}, {"quantity": "standard potential against the hydrogen electrode, in V, with 12 outer waters", "methods_and_checks": ["Single points in def2-TZVPD and SMD water, with any CCSD(T) in a local approximation (DLPNO) and near its basis limit, on B3LYP-D4's structures and vibrations of the lowest forms that a learned potential proposed, at 25 °C. Any CCSD(T) has ωB97M-V's outer waters. All methods share their arrangements, which scatter by about 6 kJ/mol a solute, so small differences between members may be chance. Against 76 potentials that were measured, or follow from measured constants, ωB97M-V's values with 12 outer waters were 0.20 V off on average (34% of their mean size), with a mean error of +0.12. The other methods' average misses were: PBE0-D3(BJ) 0.19, r²SCAN-D4 0.31, CCSD(T) 0.08 (on 12). Between like-charged cases that differ only in the ion or the ligand, the 104 changes were off by 35% of their measured mean size, and 96% of the 83 of 0.2 V or more had the right sign. Within one oxidation state, the 46 changes were off by 14% of their measured mean size, and 100% of the 35 of 0.2 V or more had the right sign. The check of ωB97M-V, whose marks were 0.3 V, 50% and 85%, was passed."], "members": [{"member": "Sn", "note": "[SnCl₂(OH)₃(H₂O)]⁻ + 2 H⁺ + 2 e⁻ ⇌ [SnCl₂(OH)]⁻ + 3 H₂O.", "ωB97M-V": 0.15, "PBE0-D3(BJ)": 0.3, "r²SCAN-D4": 0.1, "CCSD(T)": 0.14}, {"member": "Pt", "note": "[PtCl₂(OH)₃(H₂O)]⁻ + 2 H⁺ + 2 e⁻ ⇌ [PtCl₂(OH)(H₂O)]⁻ + 2 H₂O.", "ωB97M-V": 1.05, "PBE0-D3(BJ)": 1.09, "r²SCAN-D4": 0.77, "CCSD(T)": 1.02}], "agreement": {"margin": 0.05, "all methods": {"on_each_member's_sign": {"agree": 2, "disagree": 0}, "on_each_pair's_order": {"agree": 1, "disagree": 0}}, "PBE0-D3(BJ) against ωB97M-V": {"on_each_member's_sign": {"agree": 2, "disagree": 0}, "on_each_pair's_order": {"agree": 1, "disagree": 0}, "mean_difference": 0.095, "mean_absolute_difference_as_percent_of_the_mean_size": 15.8, "mean_absolute_difference_in_changes_between_members_as_percent_of_their_mean_size": 12.2}, "r²SCAN-D4 against ωB97M-V": {"on_each_member's_sign": {"agree": 2, "disagree": 0}, "on_each_pair's_order": {"agree": 1, "disagree": 0}, "mean_difference": -0.165, "mean_absolute_difference_as_percent_of_the_mean_size": 27.5, "mean_absolute_difference_in_changes_between_members_as_percent_of_their_mean_size": 25.6}, "CCSD(T) against ωB97M-V": {"on_each_member's_sign": {"agree": 2, "disagree": 0}, "on_each_pair's_order": {"agree": 1, "disagree": 0}, "mean_difference": -0.02, "mean_absolute_difference_as_percent_of_the_mean_size": 3.3, "mean_absolute_difference_in_changes_between_members_as_percent_of_their_mean_size": 2.2}}}]}